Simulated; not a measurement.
{"molecule": "Ru(NH2)", "what": "The cross section and rate for the ionisation of amidoruthenium by electrons, with its polarisability, in the gas", "formula": "H2NRu", "ligands": {"NH2": "amido"}, "about": "Each species is calculated as one molecule in vacuum, in its lowest form found. Molecules are chosen to fill series, and some have never been made.", "series": ["The ions of M(NH2), in the gas", "The ions of RuX, in the gas", "The ions of RuFₙ(NH2), in the gas", "The ions of RuClₙ(NH2), in the gas", "The ions of Ru(NH2)ₙ, in the gas"], "method": {"structure": "The lowest form found of the neutral, a quartet, from starts that the learned potential OrbMol-v2 proposed. It was relaxed in ωB97X-D3(BJ), in PySCF.", "cross_section": "The binary-encounter-Bethe (BEB) model of Kim and Rudd (Phys. Rev. A 50, 3954), a formula with no fitted constant, on the binding and kinetic energies of Hartree–Fock orbitals from PySCF 2.15.1. Those are in def2-TZVP. The level with the largest share (100%) of the orbital that ωB97X-D3(BJ)'s ion lacks is moved to ωB97M-V's vertical ionisation energy, as is any that lies above that, and the others keep Hartree–Fock's energies, which are often too deep. The rates depend strongly on those levels, so they're rougher than the peak. It's the total over all the ions that a collision gives, but leaves out excitation followed by autoionisation. Orbitals of like energies are listed together. Atoms beyond Ne have that basis uncontracted, and SBKJC core potentials, after Huo and Kim (Chem. Phys. Lett. 319, 576). Ionisation from those cores is left out.", "on_G₀W₀'s_levels": "The same sum, on ωB97X-D3(BJ)'s orbitals in that basis, with their binding energies from PySCF's G₀W₀ (density-fitted, by analytic continuation), and with no level moved. Each estimates a band of the photoelectron spectrum, without spin–orbit coupling, though beyond about 20 eV a real band often breaks up into satellites. Levels that DFT puts deeper than 40 eV only keep DFT's energies, and are marked so. A level's make-up is Löwdin's, in the free atoms' orbitals. Each spin has levels of its own, which only roughly stand for the ion's multiplets.", "dipole_and_polarisability": "ωB97M-V without its VV10 term, in PySCF, with all electrons in x2c-TZVPPall and diffuse functions. The polarisability is the electronic part alone, from the dipole in small static fields."}, "checks_against_measurements": ["On 1 measured peak cross section of a transition metal's compound, BEB on Hartree–Fock's levels is off by 0.30 Å² (2.0%), but that is too few to judge. BEB on G₀W₀'s levels is off by 9.7%.", "The rates, and the cross sections away from the peak, aren't checked.", "On 23 measured first photoelectron bands of transition metals' compounds (mostly closed shells), G₀W₀ is off by a mean of 0.25 eV (2.6%) and at most 0.7 eV, which passes the limit of 5% that was set beforehand. Their deeper levels aren't checked.", "On 16 measured polarisabilities (of hydrides, halides, three metallocenes and OsO4), ωB97M-V is off by a mean of 0.31 Å³ (3.6%), which passes the limit of 6% that was set beforehand, as do its trends. It had no case like this one, so this counts as unchecked."], "vertical_ionisation_energy_eV": {"ωB97M-V": 7.29, "PBE0-D3(BJ)": 7.24, "r²SCAN-D4": 7.24, "B2GP-PLYP-D3(BJ)": 7.24, "CCSD(T)": 7.26}, "Hartree–Fock_orbitals_[binding_eV,kinetic_eV,electrons]": [[8.1, 46.7, 2], [8.7, 65.1, 2, "moved to the ionisation energy"], [9.0, 37.9, 1], [10.3, 67.1, 1], [10.6, 66.6, 1], [11.6, 67.9, 1], [12.6, 59.8, 1], [13.0, 45.7, 1], [14.0, 51.2, 1], [16.0, 35.1, 2], [28.1, 50.3, 2], [55.4, 60.1, 3], [61.0, 59.5, 3], [83.2, 37.2, 1], [87.7, 36.8, 1], [420.9, 601.9, 2]], "BEB_cross_section_Å²": {"8 eV": 0.116, "10 eV": 0.86, "12 eV": 1.78, "15 eV": 3.2, "20 eV": 5.28, "30 eV": 7.77, "50 eV": 9.59, "70 eV": 9.9, "100 eV": 9.58, "200 eV": 7.67, "500 eV": 4.57, "1000 eV": 2.78}, "its_peak": {"eV": 70, "Å²": 9.9}, "BEB_rate_coefficient_for_Maxwellian_electrons_m³_per_s": {"kT = 2 eV": {"value": 9.5e-16, "with_the_methods'_highest_and_lowest_ionisation_energies": [9.5e-16, 9.7e-16]}, "kT = 3 eV": {"value": 5e-15, "with_the_methods'_highest_and_lowest_ionisation_energies": [5e-15, 5.1e-15]}, "kT = 5 eV": {"value": 2.3e-14, "with_the_methods'_highest_and_lowest_ionisation_energies": [2.3e-14, 2.3e-14]}, "kT = 10 eV": {"value": 8.8e-14, "with_the_methods'_highest_and_lowest_ionisation_energies": [8.8e-14, 8.9e-14]}}, "on_G₀W₀'s_levels": {"G₀W₀_levels_[binding_eV,kinetic_eV,electrons,make-up]": [[7.1, 64.0, 2, "97% Ru 4d"], [7.4, 44.0, 1, "49% Ru 4d, 31% Ru 5s"], [7.4, 56.7, 1, "56% N 2p, 41% Ru 4d"], [8.4, 65.6, 2, "98% Ru 4d"], [8.7, 40.8, 1, "80% N 2p, 20% Ru 4d"], [9.2, 66.7, 1, "100% Ru 4d"], [10.5, 51.9, 1, "57% Ru 4d, 42% N 2p"], [12.2, 47.3, 1, "67% N 2p"], [12.8, 50.3, 1, "58% N 2p, 31% Ru 4d"], [15.4, 36.0, 2, "63% N 2p, 32% H 1s"], [24.8, 51.4, 2, "62% N 2s, 30% H 1s"], [50.1, 60.3, 3, "99% Ru 4p", "DFT's"], [52.4, 60.1, 3, "100% Ru 4p", "DFT's"], [73.8, 37.4, 1, "99% Ru 4s", "DFT's"], [75.7, 37.3, 1, "99% Ru 4s", "DFT's"], [390.6, 601.5, 2, "100% N 1s", "DFT's"]], "BEB_cross_section_Å²": {"8 eV": 0.287, "10 eV": 1.39, "12 eV": 2.65, "15 eV": 4.39, "20 eV": 6.74, "30 eV": 9.45, "50 eV": 11.3, "70 eV": 11.6, "100 eV": 11.1, "200 eV": 8.8, "500 eV": 5.19, "1000 eV": 3.15}, "its_peak": {"eV": 66, "Å²": 11.6}, "BEB_rate_coefficient_for_Maxwellian_electrons_m³_per_s": {"kT = 2 eV": 1.5e-15, "kT = 3 eV": 7.2e-15, "kT = 5 eV": 3e-14, "kT = 10 eV": 1.1e-13}, "agreement": "Its first level, at 7.08 eV, is 3% below ωB97M-V's vertical ionisation energy without its spin–orbit shift. Its peak is 17% above that on Hartree–Fock's levels, and its rate at kT = 3 eV is 44% above theirs."}, "in_ωB97M-V": {"dipole_moment_D": 1.6, "mean_polarisability_Å³": 8.2}, "atoms_in_ωB97X-D3(BJ)_Å": "Ru 0.000 0.000 0.000; N 0.901 1.234 -1.130; H 1.618 0.981 -1.795; H 0.723 2.228 -1.147", "run_times": ["ωB97X-D3(BJ) relaxations of a neutral species, with its vibrations, and its single points in four functionals and with spin–orbit coupling, and its ions at that structure, its Hartree–Fock orbitals and its dipole in small fields, in PySCF (4 atoms): 427 s on 4 vCPUs (AMD EPYC).", "ωB97X-D3(BJ) single points of a neutral and its cation, with the neutral's Hartree–Fock orbitals and G0W0 levels, in PySCF (4 atoms): 29 s on 4 vCPUs (Intel Xeon)."]}